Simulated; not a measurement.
{"formula": "Sc8CoZn2", "space_group": "C2/m", "property": "magnetic ground state among collinear orders", "method": {"name": "r²SCAN", "program": "dft", "known_error": "On metals of V to Ni other than oxides and halides in our tests, it told rightly whether a magnet has a net moment or is an antiferromagnet in 82 of 96, made strong magnets' net moments 14% too large on average, and gave moments to 13 of 22 that have no magnetic order. Its competing phases and elements may have used any of our builds. Put on one zero, their energies agreed within 0.13 meV per atom in nine of ten, but about one magnetic run in fifty ended in another state."}, "notes": ["The moments are spins alone, and a site's is that within a sphere whose radius is about 0.4 of its atom's shortest bond.", "A label such as Sc1 counts that element's sites, in the structure's order.", "r²SCAN puts the magnetic metals Cr, Fe and Co too low in energy beside many of their compounds, so one that has been made can seem unstable, most of all where that element is among its competing phases.", "Plain r²SCAN's moments in the antiferromagnetic metals that we tested were about right where the measured ones are large, but 1 to 2 μB too high where those are about 2 μB or less. Plain r²SCAN also gives moments, small or large, to many metals that have no magnetic order."], "caution": "Some of these results are doubtful; see the notes after them.", "values": {"magnetic_order": "antiferromagnetic", "kind_of_order_is_decided_in_this_method": false, "net_moment_μB_per_formula_unit": 0.0, "site_moments_μB": {"Sc1": [0.14, -0.14], "Sc2": [0.05, -0.05], "Co": [1.33, -1.33]}, "list_of_orders": [{"order": "the ground state's order (spins opposed in none of the Co–Co pairs at 4.80 Å, none at 6.27 Å and all at 8.39 Å)", "energy_meV_per_magnetic_atom": -3.7}, {"order": "parallel spins", "energy_meV_per_magnetic_atom": 0}, {"order": "spins opposed in half of the Co–Co pairs at 4.80 Å, none at 6.27 Å and 1/4 at 8.39 Å", "energy_meV_per_magnetic_atom": 23}, {"order": "spins opposed in none of the Co–Co pairs at 4.80 Å, all at 6.27 Å and none at 8.39 Å", "energy_meV_per_magnetic_atom": 40}, {"order": "spins opposed in all of the Co–Co pairs at 4.80 Å, none at 6.27 Å and half at 8.39 Å", "energy_meV_per_magnetic_atom": 43}]}, "structure": {"cell": {"a": 16.074, "b": 4.8, "c": 6.265, "beta": 109.49}, "sites": [["Sc", "4i", 0.0909, 0, 0.4386], ["Sc", "4i", 0.1598, 0, 0.9661], ["Sc", "4i", 0.303, 0, 0.6991], ["Sc", "4i", 0.4767, 0, 0.2116], ["Co", "2a", 0, 0, 0], ["Zn", "4i", 0.3195, 0, 0.29]], "relaxed_in": "r²SCAN", "starting_structure": "a calculated one from the Alexandria database"}, "ground_state": {"method": "r²SCAN", "program": "dft", "energy_above_hull_meV_per_atom": 28}, "notes_on_the_results": {"notes": ["By their coarse meshes of k-points, the list's energies can be several meV off.", "The magnetic order is undecided, since the lowest states are too close to rank with confidence. One of them has a net moment of 2.1 μB per formula unit, and the values are for another. Spins are parallel out to 7.89 Å, and opposed in all of the Co–Co pairs at 8.39 Å and in all at 8.72 Å. The spins form alternating (100) layers, 7.6 Å apart.", "This is the lowest state found from eight collinear starts. The list's distances and energies, per Co, are from rougher runs with fewer k-points, on the structure relaxed from parallel spins. With the full k-points, and relaxed only where that promised a gain, this state lies 1.9 meV per Co below parallel spins. Relaxing this order promised next to no gain, so its structure is the one to which the parallel start relaxed. The list leaves out further states, from +48 up."]}}